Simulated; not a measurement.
{"formula": "CaCuAlGe2", "space_group": "I-4m2", "property": "electric field gradients and quadrupole couplings", "method": {"name": "r²SCAN", "program": "dft", "known_error": "In our tests on 74 crystals, 83 quadrupole couplings of various elements lay typically 10% from the measured ones, and within 25% four times in five, though small ones can be far off."}, "notes": ["The gradients are for atoms at rest. Vzz is the tensor's principal value of largest size. A coupling is the size of eQVzz/h, for the isotope's tabulated quadrupole moment Q (Stone, IAEA, INDC(NDS)-0833, 2021)."], "caution": "Some of these results are doubtful; see the notes after them.", "structure": {"cell": {"a": 4.137, "c": 10.797}, "sites": [["Ca", "2a", 0, 0, 0], ["Cu", "2c", 0, 0.5, 0.25], ["Al", "2d", 0, 0.5, 0.75], ["Ge", "4e", 0, 0, 0.383]], "relaxed_in": "r²SCAN", "starting_structure": "a calculated one from the Alexandria database"}, "values": {"sites": {"Ca": {"Vzz_1e21_V_per_m2": 0.4, "asymmetry": 0.0, "isotope": "43Ca", "quadrupole_coupling_size_MHz": 0.398, "highest_NQR_line_MHz": 0.085}, "Cu": {"Vzz_1e21_V_per_m2": -1.36, "asymmetry": 0.0, "Vzz_axis": "along c", "isotope": "63Cu", "quadrupole_coupling_size_MHz": 7.21, "highest_NQR_line_MHz": 3.61}, "Al": {"Vzz_1e21_V_per_m2": -0.74, "asymmetry": 0.0, "isotope": "27Al", "quadrupole_coupling_size_MHz": 2.62, "highest_NQR_line_MHz": 0.787}, "Ge": {"Vzz_1e21_V_per_m2": 9.11, "asymmetry": 0.14, "isotope": "73Ge", "quadrupole_coupling_size_MHz": 43.2, "highest_NQR_line_MHz": 7.18}}}, "ground_state": {"method": "r²SCAN", "program": "dft", "energy_above_hull_meV_per_atom": 68, "magnetic_order": "none"}, "notes_on_the_results": {"notes": ["By Löwdin's projections, Cu's d orbitals hold 9.73 electrons, and dxy + dx²−y² − (dxz + dyz)/2 − dz² is −0.01, with z along the axis of Vzz. These counts move charge from anions to cations, so they compare only between sites with like neighbours, and to about 0.03 electron. A positive imbalance makes Vzz more positive, but uneven p orbitals, which aren't counted, often outweigh it.", "At Ca, Al and Ge, a coarser mesh of k-points may change the gradient by up to a quarter, or by 0.04 × 10²¹ V/m² where it is small."]}, "run_times": {"this_property": ["r²SCAN single point with electric field gradients, 2 runs (5 atoms): 21 s (2,025 k-points) and 36 s (4,608 k-points) on 4 vCPUs (AMD EPYC).", "r²SCAN single point (5 atoms, 972 k-points): 14 s on 4 vCPUs (AMD EPYC).", "Together these used 4.7 vCPU-minutes."]}}